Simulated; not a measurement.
{"material": "amorphous SiO₂/largely crystalline HfO₂ with an oxide layer of 75% Sr and 25% Mg", "family": "dipole layers between amorphous silica and largely crystalline hafnia", "design": {"dopant": "Mg", "codopant": "Sr", "share": 75}, "added_cations_1e14_per_cm2": {"Mg": 1.81, "Sr": 5.44}, "method": "Learned potentials made this structure. NEP89 quenched the two films, and PET-MAD relaxed them, and then, with every mass set to 25 u, melted the middle of the stack at 5000 K, held it at 3200 K for 4.5 ps, cooled it to 1400 K in 9 ps and then to 100 K, and relaxed it. r²SCAN at 500 eV (PAW, Γ point, dipole correction) then relaxed it for up to 12 steps, towards 0.12 eV/Å. Atoms tagged 0 stayed where the potentials put them, and those tagged 2 moved as one body. The undoped stacks' and crystalline oxides' values were calculated beforehand in the DFT code, with the same PAW files. A threshold shift is the vacuum step of a blank, which is the same stack with a layer of HfO₂, less this stack's.", "check_against_measurements": "This method missed its check: for six elements, differences between mean shifts were 0.32 V off, where 0.25 was allowed and predicting no change gives 0.44. That supports a large change's direction, and not its size. The other quantities are unchecked. Measured with Sr alone, in other stacks: the most negative of five caps of unknown dose (Kirsch et al., Applied Physics Letters, 2008), whose shifts were 0.25 to 0.6 V in size (Sivasubramani et al., VLSI Symposium 2007).", "limits": "There is no silicon channel, gate metal or fixed charge, and the layer was put at the interface by hand. The potentials have no explicit long-range electrostatics. PET-MAD's energies favour large dipoles more than r²SCAN's do, so it probably exaggerates differences between layers. The slab's free faces can set its gap. The melt's height is fixed by an assumed volume for each oxide, which the added thickness mostly repeats.", "note": "This is one small glass. Its step scatters from glass to glass by 0.6 to 1.2 V, depending on the layer, so only the mean of many is a prediction. A state's shares are as the DFT code divides it among the atoms, and another division would give other shares.", "zero_of_the_shifts": "The blank only adds HfO₂ to HfO₂, which should shift nothing, yet its vacuum step lies 0.26 ± 0.05 V from that of the stack with no layer, for an unknown cause. So the zero of these shifts is unsure by about that much, and those from the blank were mostly more negative than the measured ones.", "threshold_shift_of_all_cells_V": {"mean": -1.016, "standard_error": 0.078, "cells": 127, "mean_from_the_stack_with_no_layer": -0.744}, "r2SCAN": {"vacuum_step_hafnia_less_silica_eV": 1.0, "slab_gap_eV": 3.033, "highest_filled_state_shares": {"Si": 0.01, "O": 0.94, "Hf": 0.03, "Sr": 0.02, "Mg": 0.0}, "lowest_empty_state_shares": {"Si": 0.29, "O": 0.67, "Hf": 0.0, "Sr": 0.04, "Mg": 0.0}, "threshold_shift_V": -2.974, "largest_force_left_eV_per_angstrom": 0.083, "dopants": {"Mg": {"effective_coordination_number": 4.24, "oxygen_bond_angstrom": 2.0, "share_of_its_oxygens_on_Si": 0.33, "share_of_its_oxygens_on_Hf": 0.67}, "Sr": {"effective_coordination_number": 4.73, "oxygen_bond_angstrom": 2.542, "share_of_its_oxygens_on_Si": 0.77, "share_of_its_oxygens_on_Hf": 0.41}}, "Si_O_Si_bridges": 40, "oxygens_on_one_Si": 16, "O_O_bonds": 0}, "structure_from_the_learned_potentials": {"cell_angstrom": [10.5, 10.5, 29.0], "elements": "Si Si O O O Si O Si Si O O Si O O Si O O O O O O Si O O Si Si Si Si O O O Si O O O O Si O Si O O O O O Si O O O Si O O Si O Si O O Si O O O Si O Si O O O O O Si O Si O O O O Hf O Hf O Hf O O Hf O Hf Hf O O Hf O O O Hf O Hf O Hf O O O Hf O Hf O Hf Hf O Hf O O O O O O O O O O O O Hf O O O O Hf Hf O O Hf O O O Hf Hf Hf O Hf O O Hf O O O Sr O O O Sr Sr Sr Mg O Sr O O O Sr O Mg", "tags": "0110110001000111101101101011110110011101111111001001001110100000110001002121111122221222211212122111112211122121112121212212121212222122211122111111111111111111", "positions_angstrom": [[5.265, 9.789, 6.357], [7.572, 5.77, 9.428], [0.768, 6.359, 15.064], [4.364, 3.748, 6.761], [8.578, 5.072, 10.543], [1.594, 3.739, 12.58], [2.082, 4.79, 7.412], [4.171, 7.804, 8.37], [0.012, 1.104, 7.084], [5.996, 8.778, 11.923], [4.382, 6.175, 8.089], [0.307, 8.926, 6.092], [2.952, 1.602, 7.566], [0.502, 1.077, 11.851], [9.684, 8.844, 11.271], [5.732, 1.281, 12.742], [7.044, 3.56, 13.623], [5.263, 8.869, 7.734], [9.367, 2.423, 10.228], [8.866, 10.314, 10.971], [6.665, 4.502, 8.882], [5.439, 7.564, 11.081], [1.811, 2.935, 9.291], [0.81, 10.486, 6.195], [7.965, 1.086, 16.318], [8.231, 9.89, 6.329], [0.503, 7.558, 16.072], [6.18, 4.715, 14.463], [2.514, 5.128, 12.347], [2.799, 10.196, 12.543], [0.596, 0.721, 8.582], [6.916, 2.345, 12.583], [0.886, 3.719, 14.01], [3.448, 6.298, 5.721], [4.139, 8.991, 5.43], [1.788, 8.576, 16.061], [1.699, 10.477, 11.447], [6.691, 2.724, 10.936], [2.056, 1.378, 8.9], [9.506, 8.201, 16.042], [9.292, 8.052, 9.911], [6.394, 1.519, 16.174], [6.579, 6.76, 10.235], [4.74, 4.599, 13.554], [9.797, 3.997, 10.324], [2.681, 2.609, 12.318], [1.498, 8.148, 5.301], [10.365, 4.466, 8.888], [9.456, 1.281, 11.4], [6.758, 9.815, 5.67], [2.825, 8.132, 7.512], [5.789, 3.526, 9.85], [8.307, 6.558, 8.181], [2.994, 7.885, 5.904], [4.344, 8.115, 9.937], [2.603, 0.489, 10.121], [4.112, 5.051, 12.118], [8.932, 0.849, 6.72], [0.789, 9.169, 11.119], [9.318, 9.075, 5.403], [3.603, 5.219, 6.982], [0.397, 2.699, 6.973], [4.455, 2.186, 7.368], [5.073, 0.924, 6.531], [4.66, 4.298, 10.745], [0.292, 4.145, 11.576], [5.297, 2.321, 8.767], [10.45, 8.149, 7.51], [1.056, 3.74, 8.082], [4.559, 6.609, 12.029], [9.045, 8.014, 8.34], [8.076, 9.159, 7.762], [2.173, 5.727, 23.639], [3.546, 0.629, 14.959], [9.169, 5.727, 23.636], [9.152, 8.59, 18.117], [7.513, 4.804, 18.012], [3.862, 5.97, 19.478], [9.245, 1.845, 19.924], [7.558, 0.659, 19.608], [9.162, 2.918, 23.695], [2.168, 0.477, 23.645], [0.42, 1.769, 23.273], [0.424, 0.515, 21.69], [9.104, 3.289, 18.465], [9.175, 9.606, 22.176], [9.174, 0.478, 23.647], [0.419, 3.241, 21.887], [3.921, 7.017, 23.272], [5.43, 9.196, 15.967], [9.269, 8.078, 12.586], [5.67, 8.167, 23.699], [7.336, 6.174, 19.481], [5.666, 0.476, 23.632], [2.184, 8.511, 18.244], [7.428, 0.51, 21.689], [2.172, 4.354, 22.168], [9.175, 4.634, 20.081], [2.09, 7.125, 19.75], [0.453, 9.768, 18.114], [5.731, 3.662, 17.932], [5.731, 10.239, 19.976], [9.166, 4.352, 22.17], [7.407, 5.763, 21.689], [0.393, 5.922, 19.556], [3.861, 0.576, 19.599], [0.349, 2.024, 18.059], [5.664, 4.357, 22.172], [2.173, 2.919, 23.696], [8.614, 0.313, 15.097], [2.171, 8.169, 23.698], [8.054, 0.021, 17.67], [2.22, 9.788, 20.018], [5.62, 4.579, 19.877], [7.425, 8.487, 21.887], [9.119, 9.791, 19.983], [5.666, 5.725, 23.65], [9.219, 7.137, 19.588], [3.909, 0.508, 21.684], [2.134, 4.604, 20.048], [5.671, 9.598, 22.168], [5.663, 2.917, 23.696], [7.35, 7.741, 17.986], [3.922, 8.484, 21.879], [4.53, 1.88, 18.178], [3.916, 1.768, 23.265], [2.037, 3.266, 18.328], [3.918, 3.231, 21.871], [5.528, 7.126, 19.607], [7.42, 7.016, 23.274], [0.424, 8.487, 21.877], [0.425, 5.764, 21.684], [7.413, 3.237, 21.877], [0.429, 0.668, 19.553], [0.424, 7.021, 23.267], [2.172, 9.605, 22.17], [3.925, 5.76, 21.688], [4.719, 0.502, 16.459], [0.506, 7.19, 17.729], [3.795, 4.519, 18.016], [7.416, 1.771, 23.268], [9.176, 8.167, 23.699], [3.678, 7.183, 17.734], [5.614, 4.314, 15.924], [3.489, 8.74, 14.346], [2.228, 1.802, 19.729], [3.781, 9.864, 17.964], [2.345, 2.864, 16.456], [9.5, 5.613, 13.585], [2.829, 4.88, 15.512], [7.601, 8.675, 14.482], [5.419, 8.183, 17.796], [0.361, 4.514, 18.101], [6.099, 0.11, 10.516], [8.78, 2.481, 16.579], [7.048, 6.046, 14.309], [7.105, 2.4, 18.784], [0.502, 1.674, 15.513], [8.45, 1.778, 12.558], [3.781, 1.321, 13.186]]}, "structure_after_r2SCAN": {"cell_angstrom": [10.5, 10.5, 29.0], "elements": "Si Si O O O Si O Si Si O O Si O O Si O O O O O O Si O O Si Si Si Si O O O Si O O O O Si O Si O O O O O Si O O O Si O O Si O Si O O Si O O O Si O Si O O O O O Si O Si O O O O Hf O Hf O Hf O O Hf O Hf Hf O O Hf O O O Hf O Hf O Hf O O O Hf O Hf O Hf Hf O Hf O O O O O O O O O O O O Hf O O O O Hf Hf O O Hf O O O Hf Hf Hf O Hf O O Hf O O O Sr O O O Sr Sr Sr Mg O Sr O O O Sr O Mg", "tags": "0110110001000111101101101011110110011101111111001001001110100000110001002121111122221222211212122111112211122121112121212212121212222122211122111111111111111111", "positions_angstrom": [[5.265, 9.789, 6.357], [7.573, 5.767, 9.424], [1.056, 6.462, 14.861], [4.364, 3.748, 6.761], [8.572, 5.066, 10.526], [1.622, 3.761, 12.539], [2.082, 4.79, 7.412], [4.171, 7.804, 8.37], [0.012, 1.104, 7.084], [6.008, 8.804, 11.885], [4.382, 6.175, 8.089], [0.307, 8.926, 6.092], [2.952, 1.602, 7.566], [0.549, 1.055, 11.809], [9.754, 8.833, 11.238], [5.764, 1.32, 12.682], [7.166, 3.625, 13.497], [5.263, 8.869, 7.734], [9.402, 2.413, 10.205], [8.934, 10.294, 10.913], [6.665, 4.502, 8.882], [5.455, 7.58, 11.059], [1.816, 2.934, 9.282], [0.81, 10.486, 6.195], [8.233, 1.143, 16.036], [8.231, 9.89, 6.329], [0.715, 7.658, 15.852], [6.279, 4.769, 14.31], [2.543, 5.139, 12.274], [2.871, 10.208, 12.484], [0.596, 0.721, 8.582], [6.968, 2.364, 12.538], [0.932, 3.742, 13.966], [3.448, 6.298, 5.721], [4.139, 8.991, 5.43], [1.933, 8.743, 15.832], [1.748, 10.46, 11.413], [6.725, 2.736, 10.892], [2.056, 1.378, 8.9], [9.679, 8.178, 15.8], [9.322, 8.034, 9.895], [6.664, 1.48, 15.737], [6.586, 6.785, 10.198], [4.825, 4.58, 13.432], [9.794, 3.997, 10.324], [2.69, 2.621, 12.234], [1.498, 8.148, 5.301], [10.365, 4.466, 8.888], [9.504, 1.259, 11.369], [6.758, 9.815, 5.67], [2.825, 8.132, 7.512], [5.799, 3.523, 9.834], [8.307, 6.558, 8.181], [2.994, 7.885, 5.904], [4.339, 8.124, 9.927], [2.641, 0.475, 10.078], [4.131, 5.059, 12.048], [8.932, 0.849, 6.72], [0.855, 9.152, 11.052], [9.318, 9.075, 5.403], [3.603, 5.219, 6.982], [0.397, 2.699, 6.973], [4.455, 2.186, 7.368], [5.073, 0.924, 6.531], [4.65, 4.302, 10.672], [0.307, 4.156, 11.55], [5.297, 2.321, 8.767], [10.45, 8.149, 7.51], [1.056, 3.74, 8.082], [4.573, 6.618, 11.986], [9.045, 8.014, 8.34], [8.076, 9.159, 7.762], [2.378, 5.863, 23.381], [3.65, 0.664, 14.86], [9.374, 5.863, 23.377], [9.352, 8.696, 17.882], [7.712, 4.929, 17.757], [4.043, 6.099, 19.242], [9.441, 1.962, 19.666], [7.762, 0.77, 19.357], [9.367, 3.054, 23.437], [2.373, 0.612, 23.387], [0.625, 1.904, 23.015], [0.629, 0.651, 21.431], [9.303, 3.395, 18.202], [9.38, 9.742, 21.917], [9.379, 0.614, 23.389], [0.624, 3.377, 21.629], [4.126, 7.153, 23.013], [5.613, 9.245, 15.733], [9.348, 8.065, 12.544], [5.875, 8.303, 23.44], [7.555, 6.289, 19.232], [5.871, 0.612, 23.373], [2.386, 8.638, 18.006], [7.634, 0.646, 21.431], [2.377, 4.49, 21.91], [9.375, 4.761, 19.806], [2.297, 7.26, 19.509], [0.648, 9.9, 17.845], [5.927, 3.785, 17.773], [5.942, 10.349, 19.723], [9.371, 4.488, 21.911], [7.612, 5.899, 21.431], [0.596, 6.036, 19.307], [4.077, 0.68, 19.348], [0.547, 2.147, 17.833], [5.869, 4.493, 21.914], [2.378, 3.055, 23.438], [8.988, 0.327, 14.897], [2.376, 8.305, 23.439], [8.25, 0.117, 17.413], [2.419, 9.913, 19.752], [5.84, 4.693, 19.653], [7.63, 8.623, 21.628], [9.326, 9.912, 19.718], [5.871, 5.861, 23.392], [9.426, 7.265, 19.343], [4.114, 0.644, 21.426], [2.314, 4.734, 19.794], [5.876, 9.734, 21.91], [5.868, 3.053, 23.438], [7.555, 7.858, 17.728], [4.127, 8.619, 21.62], [4.814, 1.951, 17.919], [4.121, 1.904, 23.007], [2.214, 3.387, 18.109], [4.123, 3.367, 21.612], [5.725, 7.22, 19.33], [7.625, 7.152, 23.015], [0.629, 8.623, 21.618], [0.63, 5.9, 21.426], [7.618, 3.373, 21.618], [0.631, 0.782, 19.311], [0.629, 7.157, 23.009], [2.377, 9.741, 21.912], [4.13, 5.896, 21.429], [4.968, 0.582, 16.231], [0.726, 7.308, 17.501], [3.982, 4.618, 17.824], [7.621, 1.906, 23.009], [9.381, 8.303, 23.441], [3.847, 7.278, 17.448], [5.752, 4.357, 15.766], [3.693, 8.739, 14.23], [2.454, 1.912, 19.465], [4.011, 9.948, 17.726], [2.588, 2.941, 16.262], [9.621, 5.648, 13.678], [3.033, 4.997, 15.41], [7.738, 8.736, 14.392], [5.611, 8.273, 17.558], [0.56, 4.648, 17.822], [6.154, 0.141, 10.515], [8.995, 2.559, 16.318], [7.096, 6.122, 14.138], [7.324, 2.496, 18.494], [0.806, 1.582, 15.399], [8.464, 1.732, 12.496], [3.823, 1.367, 13.106]]}, "run_times": ["melt and quench of 2 cells with the learned potential PET-MAD, 64 runs (160 atoms): 2,063 to 6,401 s each on 4 vCPUs (AMD EPYC, Intel Xeon).", "r²SCAN relaxation, 127 runs (160 atoms): 87 to 799 s each on 16 vCPUs (AMD EPYC, Intel Xeon).", "HSE06 single point, 4 runs (160 atoms): 402 to 529 s each on 16 vCPUs (AMD EPYC)."]}